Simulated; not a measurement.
{"formula": "Lu2V2O7", "space_group": "P1", "property": "lattice thermal conductivity", "of": {"temperature_K": 300}, "method": {"name": "the phonons' Boltzmann equation with three-phonon, four-phonon and isotope scattering but none by spins, and wave-like tunnelling between branches, on forces from r²SCAN+U", "program": "The DFT code, phono3py 4.13 and FourPhonon 1.3, with our own scripts for the force constants", "known_error": "Our test against measurement left out runs that failed such a check."}, "notes": ["The crystal is taken as perfectly ordered, and any mixing of its elements on one kind of site, as in a solid solution, would usually lower the conductivity, and greatly if their masses differ widely.", "The forces are those of the ferromagnetic state that was calculated, at 0 K. Heat that the spins carry is left out, and so is their scattering of phonons. That scattering would lower the lattice's part, above all where the spins are disordered. In our test at 300 K, MnF₂, MnO and MnTe, and NiO and Fe₂O₃ with a U, came out at 0.7 to 1.4 times their measured conductivities, but Cr₂O₃ at 3.4 times.", "An element's sites are numbered in the order in which the structure lists them.", "Wavevectors q are in the reciprocal axes of the conventional cell.", "The remaining notes are on the crystal's structure and ground state.", "The crystal's structure is within 0.1 Å of space group P-1.", "In our tests on oxides, the gap in r²SCAN with a U missed measured ones by 0.5 eV on average, and was about as often too wide as too narrow.", "r²SCAN+U can choose the wrong magnetic order, or give one to a crystal that really has none.", "With a U, an order of the d orbitals can distort a crystal far more than it really does."], "caution": "Some of these results are doubtful; see the notes after them.", "values": {"conductivity_W_per_m_K": null}, "structure": {"cell": {"a": 5.667, "b": 7.197, "c": 8.057, "alpha": 84.3, "beta": 81.08, "gamma": 70.83}, "sites": [["Lu", "1a", 0, 0, 0], ["Lu", "1a", 0.0175, 0.4924, 0.5005], ["Lu", "1a", 0.6219, 0.8105, 0.8109], ["Lu", "1a", 0.64, 0.3031, 0.3127], ["V", "1a", 0.0523, 0.4843, 0.0976], ["V", "1a", 0.0926, 0.9655, 0.5633], ["V", "1a", 0.5417, 0.3391, 0.7522], ["V", "1a", 0.5778, 0.8231, 0.2194], ["O", "1a", 0.2412, 0.9524, 0.7467], ["O", "1a", 0.2643, 0.4499, 0.2603], ["O", "1a", 0.3076, 0.4206, 0.9065], ["O", "1a", 0.3347, 0.8804, 0.4043], ["O", "1a", 0.3751, 0.8512, 0.0591], ["O", "1a", 0.3978, 0.3476, 0.5732], ["O", "1a", 0.7085, 0.0951, 0.8165], ["O", "1a", 0.709, 0.5104, 0.7255], ["O", "1a", 0.7201, 0.0097, 0.2338], ["O", "1a", 0.7596, 0.5721, 0.3053], ["O", "1a", 0.8716, 0.737, 0.0092], ["O", "1a", 0.9143, 0.2884, 0.0838], ["O", "1a", 0.9286, 0.7866, 0.5938], ["O", "1a", 0.9301, 0.2119, 0.4943]], "relaxed_in": "r²SCAN+U (U = 1 eV on V)", "starting_structure": "a calculated one from the Alexandria database"}, "ground_state": {"method": "r²SCAN+U", "program": "dft", "energy_above_hull_meV_per_atom": 58, "magnetic_order": "ferromagnetic", "kind_of_order_is_decided_in_this_method": false}, "notes_on_the_results": {"notes": ["Those differ slightly, which adds to the error of any difference between the runs, and can by itself fail a check.", "The conductivity isn't settled, since the fitted force constants miss the cubic forces by 25.6%, where the limit is 25%. That is a failure of the fit, which in a magnet or a metal can come of the electrons changing their state as the atoms move.", "The solution itself came to 5.89 W/(m K), as a mean over directions. That and the figures below may be far off, and count as no values. The force constants were fitted to the forces in 142 randomly displaced supercells, with Born charges found by perturbation theory with PBEsol+U, on the crystal as relaxed in that, with a U of 2.4 eV on V.", "By direction, the solution came to 5.71 W/(m K) along a, 5.70 along b and 5.95 along c, and its principal values are 5.44, 5.87 and 6.36. The lowest lies 35° from a.", "The heat capacity is 2.29 MJ/(m³ K). In displacements as large as classical thermal motion's, the cubic forces are 16% of the harmonic ones. The strongest bonds set that figure, which says little of a loosely held atom. Over all the modes, most of which carry little heat, the phonons' widths are on average 1.9% of their frequencies. Four-phonon collisions make 5% of the scattering of those that carry the heat.", "Half of the heat is carried by phonons below 47 cm⁻¹, and nine tenths below 121, in a spectrum that reaches 860. Half is carried by free paths of over 57 nm, in modes that hold 0.75% of the heat capacity. Half is carried by phonons that are faster than 2.6 km/s, and half by those that live longer than 18 ps. These medians follow whichever modes still carry the heat, so more scattering can raise them.", "By frequency, in steps of 25 cm⁻¹ from zero, the shares of the heat are 19, 35, 25, 9, 4, 2, 1, 1, 0 and 1%, with 5% above 250. By branch, counted from the lowest at each wavevector, the first 6 carry 32, 27, 17, 6, 3 and 2%, and the other 60 together 13%.", "These are the 8 modes with the largest shares of the heat on this mesh of 315 wavevectors, each with its number of equivalent wavevectors, its frequency, speed and lifetime, and their joint share: branch 2 at q = (0, 1/7, 0), ×2, 19 cm⁻¹, 2.9 km/s, 140 ps, 3.0%; branch 1 at q = (1/9, 1/7, 0), ×2, 21 cm⁻¹, 3.0 km/s, 98 ps, 2.3%; branch 1 at q = (0, 0, 1/5), ×2, 21 cm⁻¹, 2.9 km/s, 76 ps, 2.2%; branch 3 at q = (0, 1/7, 0), ×2, 41 cm⁻¹, 5.6 km/s, 27 ps, 2.2%; branch 1 at q = (0, 1/7, 0), ×2, 18 cm⁻¹, 2.6 km/s, 110 ps, 2.0%; branch 1 at q = (1/9, 0, 0), ×2, 14 cm⁻¹, 2.2 km/s, 140 ps, 1.8%; branch 2 at q = (0, 0, 1/5), ×2, 25 cm⁻¹, 3.0 km/s, 56 ps, 1.7%; branch 3 at q = (1/9, 0, 0), ×2, 39 cm⁻¹, 5.5 km/s, 21 ps, 1.6%. The modes nearest Γ also stand for the longer waves that the mesh misses, so their shares, and those of the lowest frequencies, depend on the mesh.", "It would be 5% higher without four-phonon scattering, the same with one isotope of each element, and the same by relaxation times, which treat every collision as resisting the flow. Tunnelling between modes gives 7% of it, or 0.43 W/(m K), which is left out of the shares of the heat above. Our own correction for the longest sound waves, which phono3py's mesh samples poorly, gives 15% of the conductivity. In grains of 100 nm, whose walls scatter every phonon, it is 3.71 W/(m K), or 63% as much. That includes 0.43 W/(m K) of tunnelling, which was calculated again with the walls' scattering added to the modes' widths. Of the heat in those grains, tunnelling aside, half is carried below 60 cm⁻¹ and nine tenths below 177, and the lowest three branches carry 64%. With tunnelling, the conductivity within such a grain is 3.65 W/(m K) along a, 3.54 along b and 3.73 along c. Tunnelling isn't calculated again for the mean values without four-phonon scattering and with one isotope of each element, but is held at 0.43 W/(m K).", "By the fitted force constants, the lowest optical mode at Γ is 77 cm⁻¹, moving the atoms mostly along a, with 74% of its kinetic energy on Lu (24% on Lu2 and 21% on Lu3) and 21% on O; and the lowest mode of the waves that double the cell, at q = (1/2, 0, 0), is 45 cm⁻¹, with 71% of its kinetic energy on Lu (31% on Lu4 and 31% on Lu1), 15% on V and 14% on O. A mode can be low because its atoms are heavy, so these shares needn't show which atom is held most loosely.", "A separate calculation of its harmonic spectrum, by frozen waves, found no imaginary mode at its own wavevectors.", "The remaining notes are on the crystal's structure and ground state.", "The crystal's relaxation began in space group C2/m with 11 atoms in the primitive cell, and didn't keep that symmetry.", "Another structure of this formula, one from the Materials Project in space group Fd-3m, lies 23 meV per atom below the crystal.", "The magnetic order is undecided, since the lowest states are too close to rank with confidence.", "The gap depends on the order: in r²SCAN+U and on the same k-points, another state, with opposed spins and no net moment, has a gap that is 0.13 eV wider."]}, "run_times": {"this_property": ["Drawing of randomly displaced supercells: 17 s on 4 vCPUs (AMD EPYC).", "r²SCAN+U single point, 145 runs (spin-polarised): from 94 s (132 atoms, 3 k-points) to 54 min (220 atoms, 2×2×2 k-mesh) on 16 vCPUs (AMD EPYC), summing to 15 h.", "r²SCAN+U single point (132 atoms, 3 k-points, spin-polarised): 17 min on 16 vCPUs (AMD EPYC).", "PBEsol+U single point, 5 runs (spin-polarised): from 27 s (44 atoms, 18 k-points) to 2.6 min (44 atoms, 96 k-points) on 16 vCPUs (AMD EPYC), summing to 6.4 min.", "PBEsol+U search for the lowest filling of the orbitals (44 atoms, 6 k-points, spin-polarised, light settings): 2.9 min on 16 vCPUs (AMD EPYC).", "PBEsol+U relaxation (44 atoms, 32 k-points, spin-polarised, 9 steps): 3.0 min on 16 vCPUs (AMD EPYC).", "PBEsol+U single point with band energies, 3 runs (22 atoms, 140 k-points, spin-polarised): from 50 s (bands at 15 k-points) to 2.2 min (bands at 238 k-points) on 16 vCPUs (AMD EPYC), summing to 4.2 min.", "PBEsol+U DFPT permittivity and Born charges with their ground state (22 atoms, 80 k-points, further k-points of its own for the field's response, spin-polarised): 3.6 min on 16 vCPUs (AMD EPYC).", "phono3py and FourPhonon, phonon Boltzmann transport with three-phonon scattering and randomly sampled four-phonon processes, after a fit of force constants to given forces (22 atoms, 315 three-phonon q-points): 86 min on 16 vCPUs (Intel Xeon).", "Together these used 280 vCPU-hours."]}}